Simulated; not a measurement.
{"formula": "La2Ni3AgSn4", "space_group": "P-4m2", "property": "relaxed structure and formation energy", "method": {"name": "r²SCAN", "program": "dft", "known_error": "On alloys and other crystals with few anions or none in our tests, it missed measured formation enthalpies by 0.05 eV per atom and volumes by 1.5% on average. Its competing phases and elements may have used any of our builds. Put on one zero, their energies agreed within 0.13 meV per atom in nine of ten, but about one magnetic run in fifty ended in another state."}, "notes": ["A learned potential took the relaxation's first steps, and DFT finished it. No distortion of lower symmetry was looked for, except any that an order of spins or orbitals brings, so the crystal may be unstable against one.", "The values with spin–orbit coupling rest on a further run, with no atom moved. All the others leave it out.", "The hull is built from a list of measured and predicted phases of these elements, in the same method. Most of those were relaxed by a learned potential and then loosely by DFT, which in a few left the potential's cell as it was.", "In our tests the cohesive energies of 22 transition metals missed by 0.4 eV per atom on average, and a compound carries its elements' errors in proportion.", "The states at the Fermi level are averaged over about 0.1 eV.", "A label such as Ni1 counts that element's sites, in the structure's order.", "The formation energy is relative to double hcp La, ferromagnetic fcc Ni, fcc Ag and grey Sn.", "Our list of phases has no other structure of this formula, so none was compared.", "r²SCAN puts grey tin, the reference for Sn, about 0.1 eV per atom too far below white tin, the metal (against the real difference in Mehl et al., arXiv:2010.07168). So a metal's formation energy can be about 0.1 eV too high for each Sn atom, as our fit to measured intermetallics also finds, with a wide scatter. That changes its energy above the hull only where elemental Sn is a competing phase."], "structure": {"cell": {"a": 4.504, "c": 10.467}, "sites": [["La", "2g", 0, 0.5, 0.2492], ["Ni", "1a", 0, 0, 0], ["Ni", "2g", 0, 0.5, 0.6199], ["Ag", "1b", 0.5, 0.5, 0], ["Sn", "1c", 0.5, 0.5, 0.5], ["Sn", "1d", 0, 0, 0.5], ["Sn", "2g", 0, 0.5, 0.8604]], "relaxed_in": "r²SCAN", "before_relaxation": {"source": "a calculated one from the Alexandria database", "space_group": "P-4m2", "cell": {"a": 4.544, "c": 10.488}, "sites": [["La", "2g", 0, 0.5, 0.2489], ["Ni", "1a", 0, 0, 0], ["Ni", "2g", 0, 0.5, 0.619], ["Ag", "1b", 0.5, 0.5, 0], ["Sn", "1c", 0.5, 0.5, 0.5], ["Sn", "1d", 0, 0, 0.5], ["Sn", "2g", 0, 0.5, 0.8592]]}}, "values": {"formation_energy_eV_per_atom": -0.543, "energy_above_hull_meV_per_atom": 34, "cohesive_energy_eV_per_atom": 4.32, "band_gap_eV": 0.0, "states_at_fermi_level_per_eV_per_atom": 0.5, "unenhanced_sommerfeld_coefficient_mJ_per_K2_per_mol_of_atoms": 1.18, "density_g_per_cm3": 8.11, "volume_Å3_per_atom": 21.23, "magnetic_order": "none", "formation_energy_with_spin_orbit_eV_per_atom": -0.544, "band_gap_with_spin_orbit_eV": 0.0, "states_at_fermi_level_with_spin_orbit_per_eV_per_atom": 0.5, "dimensions_of_bonding": 3, "is_polar": false, "nearest_neighbours_Å": {"Ni–Sn": 2.52, "Ag–Sn": 2.68, "La–Sn": 3.39}, "neighbours": {"La": "8 Sn (4 at 3.39 and 4 at 3.46 Å), 6 Ni (2 at 3.45 and 4 at 3.47 Å) and 2 Ag at 3.45 Å [1 more Sn at 4.07 Å]", "Ni1": "4 Sn at 2.68 Å, 4 Ag at 3.18 Å and 4 La at 3.45 Å", "Ni2": "5 Sn (1 at 2.52 and 4 at 2.58 Å) and 4 La at 3.47 Å", "Ag": "4 Sn at 2.68 Å, 4 Ni at 3.18 Å and 4 La at 3.45 Å", "Sn1 and Sn2": "4 Ni at 2.58 Å, 4 Sn at 3.18 Å and 4 La at 3.46 Å", "Sn3": "3 Ni (1 at 2.52 and 2 at 2.68 Å), 2 Ag at 2.68 Å and 4 La at 3.39 Å"}, "lowest_mixture_of_other_formulas": [{"formula": "LaNiAgSn2", "space_group": "P4/nmm", "share_of_atoms": 0.5, "formation_energy_eV_per_atom": -0.576, "structure_is_from": "OQMD"}, {"formula": "LaNi2Sn2", "space_group": "P2_1/m", "share_of_atoms": 0.5, "formation_energy_eV_per_atom": -0.578, "structure_is_from": "OQMD"}], "energy_above_that_mixture_meV_per_atom": 34}, "notes_on_the_results": {"notes": ["No lower state came from starting with parallel or opposed spins."]}, "run_times": {"relaxation_and_ground_state": ["The learned potential PET-OMat, first guess at the structure, which DFT may not use (10 atoms): 7 s on 4 vCPUs (AMD EPYC).", "r²SCAN single point, 8 runs: from 12 s (10 atoms, 144 k-points, light settings) to 71 s (20 atoms, 72 k-points, spin-polarised, light settings) on 4 vCPUs (AMD EPYC), summing to 4.4 min.", "r²SCAN single point (20 atoms, 72 k-points, spin-polarised, light settings): 30 s on 16 vCPUs (AMD EPYC).", "r²SCAN relaxation (10 atoms, 192 k-points, 5 steps): 15 s on 16 vCPUs (AMD EPYC).", "r²SCAN single point with band energies (10 atoms, 216 k-points, bands at 121 k-points): 16 s on 16 vCPUs (AMD EPYC).", "r²SCAN single point with density of states (10 atoms, 147 k-points, 1,176-point k-mesh for the density of states): 13 s on 16 vCPUs (AMD EPYC).", "r²SCAN+SOC single point with density of states (10 atoms, 147 k-points, 1,176-point k-mesh for the density of states): 48 s on 16 vCPUs (AMD EPYC).", "Together these used 50 vCPU-minutes."]}}